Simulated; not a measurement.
{"formula": "Pd2SeBr2", "space_group": "I4_1/amd", "property": "Bader charges", "method": {"name": "r²SCAN+rVV10, with Bader's analysis of the density", "program": "our DFT code", "known_error": "In our tests on over 100 crystals, our DFT code's and VASP's mean charges of an element differed by 0.01 e in the median, and by about 0.3 e at most, in perchlorates, where our DFT code's match a calculation with all the electrons."}, "notes": ["A Bader charge is not an oxidation state: in a salt it's usually smaller, and in an alloy it also counts how the atoms share the space.", "Our own script averages the atoms' charges, and gives any maximum of the density on a bond between two like atoms of a non-metal or metalloid to those atoms."], "caution": "The crystal's structure or ground state is in some doubt; see the notes after the results.", "values": {"mean_charges_e": {"Pd": 0.36, "Se": -0.16, "Br": -0.27}, "mean_basin_volumes_Å3": {"Pd": 23.7, "Se": 22.6, "Br": 37.7}}, "structure": {"origin_choice": 2, "cell": {"a": 7.182, "c": 12.776}, "sites": [["Pd", "8c", 0, 0, 0], ["Se", "4a", 0, 0.75, 0.125], ["Br", "8e", 0, 0.25, 0.1327]], "relaxed_in": "r²SCAN+rVV10", "starting_structure": "a calculated one, made by putting other elements into a structure from the Materials Project or the Crystallography Open Database and relaxing it with the learned potential PET-OMat"}, "ground_state": {"method": "r²SCAN+rVV10", "program": "our DFT code", "energy_above_hull_meV_per_atom": 108, "magnetic_order": "none"}, "notes_on_the_results": {"notes": ["The basins leave out 12% of the cell, where the density is under 0.001 electrons per bohr³.", "The remaining notes are on the crystal's structure and ground state.", "In our tests on compounds of Rh, Ir, Pd, Pt or Au with oxygen or a halogen, so narrow a gap in r²SCAN+rVV10 was typically 45 to 65% narrower than HSE06's, which may itself be too wide."]}, "run_times": {"this_property": ["Our DFT code, r²SCAN+rVV10 single point with Bader charges (10 atoms, 147 k-points): 34 s on 4 vCPUs (Intel Xeon)."]}}